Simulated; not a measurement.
{"formula": "LuN", "space_group": "Fm-3m", "property": "the gap, split-off energies, and Rashba and valley splittings of an insulator", "method": {"name": "a study of the band edges with spin–orbit coupling, starting from the crystal as relaxed in r²SCAN", "program": "dft", "settings": {"functional": "r2SCAN"}, "run_in": "r²SCAN with spin–orbit coupling", "as_run": ["The DFT code calculated the crystal again in r²SCAN with spin–orbit coupling, self-consistently and with no atom moved."], "in_general": "The DFT code finds the band edges self-consistently with spin–orbit coupling, on the ground state's structure. A Rashba or other linear coefficient is half the slope at which the spins' branches part, from where time reversal joins them. In r²SCAN, split-off energies lie typically 5% under the measurements in Carrier and Wei (arXiv:cond-mat/0403409). One giant Rashba splitting matches Sakano's photoemission (arXiv:1205.3005). The gaps are too narrow. The DFT code gives the levels and spins. Our own scripts take their differences and slopes, and take the crystal field out of a split-off energy by Hopfield's model."}, "notes": ["The DFT code calculated the crystal again in r²SCAN with spin–orbit coupling, self-consistently and with no atom moved.", "The crystal has an inversion, which with time reversal keeps every level twofold, so no band's spins are split."], "structure": {"cell": {"a": 4.737}, "sites": [["Lu", "4a", 0, 0, 0], ["N", "4b", 0.5, 0.5, 0.5]], "relaxed_in": "r²SCAN", "starting_structure": "a measured one from the Crystallography Open Database"}, "values": {"band_gap_with_spin–orbit_coupling_in_r²SCAN_in_eV": 0.16, "split-off_energy_of_the_valence_edge_in_r²SCAN_in_eV": 0.002, "spin_splitting_at_the_valence_edge_in_r²SCAN_in_meV": 0, "linear_coefficient_of_the_valence_edge's_spin_splitting_in_r²SCAN_in_eV_Å": 0, "share_of_Rashba's_pattern_in_the_valence_edge's_spins_in_r²SCAN_in_%": 0, "share_of_the_valence_edge's_spins_on_one_axis_in_r²SCAN_in_%": null, "overall_share_of_the_valence_edge's_spins_on_one_axis_in_r²SCAN_in_%": null, "split-off_energy_of_the_conduction_edge_in_r²SCAN_in_eV": null, "spin_splitting_at_the_conduction_edge_in_r²SCAN_in_meV": 0, "linear_coefficient_of_the_conduction_edge's_spin_splitting_in_r²SCAN_in_eV_Å": 0, "share_of_Rashba's_pattern_in_the_conduction_edge's_spins_in_r²SCAN_in_%": 0, "share_of_the_conduction_edge's_spins_on_one_axis_in_r²SCAN_in_%": null, "overall_share_of_the_conduction_edge's_spins_on_one_axis_in_r²SCAN_in_%": null, "valley_splitting_of_the_valence_edge_in_r²SCAN_in_meV": 0}, "notes_on_the_results": {"notes": ["Band gap with the coupling: 0.16 eV, indirect, from Γ to X, against 0.20 eV without it.", "Without the coupling, the valence edge at Γ is a threefold level. The coupling splits it by under 3.0 meV.", "Without the coupling, the conduction edge isn't a threefold level that lies clear of the other bands, so it gets no split-off energy."]}, "run_times": {"this_calculation": ["r²SCAN+SOC single point with band energies (2 atoms, 8×8×8 k-mesh, with a search for the band edges over many further k-points): 6 s on 4 vCPUs (Intel Xeon)."]}}